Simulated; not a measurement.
{"material": "amorphous SiO₂/largely crystalline HfO₂ with an oxide layer of 50% Po and 50% Ti", "family": "dipole layers between amorphous silica and largely crystalline hafnia", "design": {"dopant": "Po", "codopant": "Ti", "share": 50}, "added_cations_1e14_per_cm2": {"Po": 3.63, "Ti": 3.63}, "method": "Learned potentials made this structure. NEP89 quenched the two films, and PET-MAD relaxed them, and then, with every mass set to 25 u, melted the middle of the stack at 5000 K, held it at 3200 K for 4.5 ps, cooled it to 1400 K in 9 ps and then to 100 K, and relaxed it. r²SCAN at 500 eV (PAW, Γ point, dipole correction) then relaxed it for up to 12 steps, towards 0.12 eV/Å. Atoms tagged 0 stayed where the potentials put them, and those tagged 2 moved as one body. The undoped stacks' and crystalline oxides' values were calculated beforehand in the DFT code, with the same PAW files. A threshold shift is the vacuum step of a blank, which is the same stack with a layer of HfO₂, less this stack's.", "check_against_measurements": "This method missed its check: for six elements, differences between mean shifts were 0.32 V off, where 0.25 was allowed and predicting no change gives 0.44. That supports a large change's direction, and not its size. The other quantities are unchecked. No measured shift was compared for Po. Measured with Ti alone, in other stacks: about +0.25 V for 1 nm of its oxide (Maeng et al., Applied Physics Letters 96, 082905, 2010).", "limits": "There is no silicon channel, gate metal or fixed charge, and the layer was put at the interface by hand. The potentials have no explicit long-range electrostatics. PET-MAD's energies favour large dipoles more than r²SCAN's do, so it probably exaggerates differences between layers. The slab's free faces can set its gap. The melt's height is fixed by an assumed volume for each oxide, which the added thickness mostly repeats.", "note": "This is one small glass. Its step scatters from glass to glass by 0.6 to 1.2 V, depending on the layer, so only the mean of many is a prediction. A state's shares are as the DFT code divides it among the atoms, and another division would give other shares.", "zero_of_the_shifts": "The blank only adds HfO₂ to HfO₂, which should shift nothing, yet its vacuum step lies 0.26 ± 0.05 V from that of the stack with no layer, for an unknown cause. So the zero of these shifts is unsure by about that much, and those from the blank were mostly more negative than the measured ones.", "threshold_shift_of_all_cells_V": {"mean": -0.823, "standard_error": 0.069, "cells": 125, "mean_from_the_stack_with_no_layer": -0.55}, "r2SCAN": {"vacuum_step_hafnia_less_silica_eV": -0.246, "slab_gap_eV": 3.044, "highest_filled_state_shares": {"O": 0.95, "Si": 0.0, "Hf": 0.05, "Ti": 0.0, "Po": 0.0}, "lowest_empty_state_shares": {"O": 0.37, "Si": 0.03, "Hf": 0.02, "Ti": 0.26, "Po": 0.32}, "threshold_shift_V": -1.456, "largest_force_left_eV_per_angstrom": 0.064, "dopants": {"Po": {"effective_coordination_number": 3.64, "oxygen_bond_angstrom": 2.055, "share_of_its_oxygens_on_Si": 0.73, "share_of_its_oxygens_on_Hf": 0.33}, "Ti": {"effective_coordination_number": 4.5, "oxygen_bond_angstrom": 1.889, "share_of_its_oxygens_on_Si": 0.12, "share_of_its_oxygens_on_Hf": 0.82}}, "Si_O_Si_bridges": 39, "oxygens_on_one_Si": 18, "O_O_bonds": 0}, "structure_from_the_learned_potentials": {"cell_angstrom": [10.5, 10.5, 29.0], "elements": "O O O O O Si Si Si Si O Si Si O O O O O O O O Si Si O O Si Si O O O O Si O O Si Si O O Si O O Si Si Si Si O Si O O O O O O Si Si O O O Si O O O O O Si O O O O O Si O O Hf O Hf Hf Hf Hf O O O O O O O O O O O Hf O O O O O O O O O O O O O O Hf Hf Hf O O O O O Hf Hf Hf O O O O O Hf Hf Hf Hf Hf Hf O Hf O Hf Hf O O O O O Hf Hf O O Hf O O O O O Ti O O O O O Ti Po Po Ti O O O Ti O Po O Po O O O O", "tags": "011010011110010011100101011000111100001111111011100001110000000000111001221111211121211221222121121212211212212121211212122122221122111121222112111111111111111111111111", "positions_angstrom": [[1.5, 6.109, 8.453], [2.778, 5.145, 11.964], [2.213, 2.237, 17.799], [9.453, 1.032, 5.126], [9.27, 9.289, 11.615], [4.208, 8.184, 6.131], [9.647, 2.476, 5.921], [2.471, 0.899, 16.794], [10.335, 9.617, 10.455], [3.706, 9.917, 10.57], [8.008, 4.936, 9.311], [3.072, 6.487, 8.319], [7.533, 4.379, 7.822], [6.577, 3.355, 20.222], [8.498, 3.562, 5.507], [2.8, 2.696, 7.445], [2.296, 1.587, 9.764], [7.512, 6.396, 12.885], [6.56, 8.322, 11.342], [9.347, 2.106, 7.484], [7.524, 4.675, 6.236], [0.574, 7.4, 14.548], [7.769, 8.031, 7.564], [8.192, 1.451, 11.626], [6.704, 9.218, 7.594], [0.067, 6.808, 8.793], [1.362, 8.779, 14.132], [3.265, 4.152, 5.36], [8.193, 6.123, 5.851], [9.105, 8.671, 5.324], [2.649, 0.58, 10.991], [0.997, 3.636, 13.287], [9.576, 0.279, 9.544], [7.469, 2.924, 11.567], [9.963, 10.041, 5.637], [0.976, 9.902, 5.118], [5.645, 8.907, 6.409], [2.952, 1.328, 8.309], [6.15, 0.382, 10.748], [5.881, 2.874, 11.869], [6.672, 6.722, 11.561], [3.605, 6.429, 11.393], [1.889, 4.967, 13.346], [4.883, 2.01, 12.882], [9.507, 5.645, 9.292], [2.338, 2.895, 5.888], [2.846, 4.85, 14.641], [3.639, 6.583, 9.814], [7.098, 5.992, 10.154], [3.351, 7.867, 7.484], [0.69, 3.065, 5.756], [9.98, 10.101, 7.259], [4.397, 5.188, 5.999], [5.07, 10.262, 9.718], [5.783, 9.074, 8.916], [5.137, 6.209, 11.875], [5.934, 4.643, 5.796], [2.359, 10.478, 5.733], [3.961, 5.355, 7.567], [3.424, 9.337, 5.311], [2.252, 0.192, 7.365], [2.692, 1.472, 5.138], [4.458, 0.77, 8.573], [8.807, 7.499, 6.457], [10.143, 7.243, 7.321], [4.354, 6.725, 5.384], [0.195, 8.181, 9.718], [0.948, 6.255, 13.462], [7.878, 3.526, 10.116], [9.003, 0.622, 8.041], [7.481, 0.161, 7.611], [1.188, 10.327, 11.196], [3.772, 4.873, 23.454], [4.922, 3.122, 23.878], [7.924, 8.297, 19.699], [7.934, 3.908, 16.585], [9.77, 1.253, 15.605], [7.9, 4.97, 19.81], [10.172, 3.132, 23.882], [5.916, 3.012, 16.932], [9.128, 6.567, 19.453], [1.106, 3.09, 20.127], [2.48, 3.13, 23.829], [4.156, 5.199, 18.95], [5.242, 4.874, 22.064], [6.745, 5.006, 18.135], [6.488, 9.861, 20.094], [5.241, 8.375, 22.062], [10.168, 10.131, 23.877], [5.765, 1.488, 15.653], [7.726, 10.129, 23.828], [7.768, 8.379, 21.87], [5.243, 1.377, 22.059], [2.594, 10.326, 18.024], [2.477, 10.127, 23.825], [1.286, 10.265, 20.183], [6.242, 10.403, 16.901], [2.521, 1.382, 21.87], [7.79, 2.106, 15.553], [2.519, 8.381, 21.865], [9.964, 3.202, 16.306], [4.919, 10.126, 23.875], [4.917, 6.624, 23.877], [10.06, 1.277, 13.635], [5.378, 6.584, 18.126], [1.107, 10.132, 22.352], [2.896, 1.245, 19.716], [7.77, 4.878, 21.873], [10.168, 6.628, 23.878], [4.752, 5.827, 16.439], [7.725, 6.632, 23.828], [8.548, 3.676, 12.585], [6.36, 3.126, 22.352], [5.236, 3.334, 18.824], [1.11, 3.132, 22.354], [4.798, 2.948, 14.211], [6.564, 6.626, 20.184], [7.772, 1.381, 21.871], [3.901, 10.033, 20.215], [7.729, 3.129, 23.829], [2.372, 4.77, 19.77], [3.77, 8.375, 23.451], [9.02, 8.379, 23.456], [10.389, 6.651, 17.676], [6.356, 6.626, 22.353], [9.023, 4.878, 23.457], [2.476, 6.631, 23.821], [3.775, 1.375, 23.453], [1.8, 6.648, 20.253], [0.238, 2.989, 18.18], [6.358, 10.127, 22.352], [10.491, 8.381, 22.066], [3.647, 3.101, 20.066], [7.074, 4.896, 15.069], [5.649, 0.726, 13.568], [4.133, 8.12, 18.62], [9.024, 1.381, 23.457], [2.484, 8.549, 19.688], [10.493, 1.384, 22.066], [2.521, 4.876, 21.868], [1.105, 6.63, 22.349], [0.979, 4.988, 18.218], [6.984, 7.808, 15.404], [10.491, 4.88, 22.064], [6.585, 8.257, 18.12], [9.494, 7.604, 14.381], [5.239, 9.912, 18.824], [8.905, 3.72, 18.608], [9.019, 8.691, 17.807], [8.932, 5.866, 16.452], [4.14, 7.524, 14.606], [2.941, 7.771, 12.0], [8.046, 6.539, 14.715], [7.41, 10.014, 12.215], [3.292, 8.959, 13.609], [10.351, 9.924, 18.793], [8.656, 10.098, 15.536], [1.206, 0.727, 15.832], [3.836, 0.948, 15.946], [7.584, 9.123, 16.55], [10.049, 1.04, 17.916], [10.237, 2.516, 12.145], [4.817, 1.289, 18.754], [4.846, 5.36, 14.528], [3.441, 1.477, 12.153], [9.217, 9.801, 20.093], [0.946, 7.026, 16.052], [0.864, 8.314, 18.484]]}, "structure_after_r2SCAN": {"cell_angstrom": [10.5, 10.5, 29.0], "elements": "O O O O O Si Si Si Si O Si Si O O O O O O O O Si Si O O Si Si O O O O Si O O Si Si O O Si O O Si Si Si Si O Si O O O O O O Si Si O O O Si O O O O O Si O O O O O Si O O Hf O Hf Hf Hf Hf O O O O O O O O O O O Hf O O O O O O O O O O O O O O Hf Hf Hf O O O O O Hf Hf Hf O O O O O Hf Hf Hf Hf Hf Hf O Hf O Hf Hf O O O O O Hf Hf O O Hf O O O O O Ti O O O O O Ti Po Po Ti O O O Ti O Po O Po O O O O", "tags": "011010011110010011100101011000111100001111111011100001110000000000111001221111211121211221222121121212211212212121211212122122221122111121222112111111111111111111111111", "positions_angstrom": [[1.5, 6.109, 8.453], [2.533, 5.031, 11.789], [1.742, 1.583, 17.764], [9.453, 1.032, 5.126], [9.048, 9.173, 11.499], [4.208, 8.184, 6.131], [9.647, 2.476, 5.921], [2.04, 0.271, 16.744], [10.2, 9.514, 10.44], [3.487, 9.736, 10.346], [7.929, 4.934, 9.337], [3.072, 6.487, 8.319], [7.533, 4.379, 7.822], [6.102, 2.769, 20.171], [8.498, 3.562, 5.507], [2.8, 2.696, 7.445], [2.207, 1.488, 9.735], [7.313, 5.936, 12.833], [6.346, 8.13, 11.613], [9.347, 2.106, 7.484], [7.524, 4.675, 6.236], [0.281, 6.857, 14.579], [7.769, 8.031, 7.564], [7.947, 1.293, 11.449], [6.704, 9.218, 7.594], [0.037, 6.752, 8.787], [1.094, 8.237, 14.24], [3.265, 4.152, 5.36], [8.193, 6.123, 5.851], [9.105, 8.671, 5.324], [2.508, 0.4, 10.915], [0.971, 3.212, 12.994], [9.55, 0.256, 9.539], [7.312, 2.799, 11.585], [9.963, 10.041, 5.637], [0.976, 9.902, 5.118], [5.645, 8.907, 6.409], [2.952, 1.328, 8.309], [5.842, 0.175, 10.906], [5.733, 2.695, 11.955], [6.486, 6.517, 11.598], [3.448, 6.317, 11.376], [1.664, 4.655, 13.144], [4.702, 1.752, 12.873], [9.451, 5.609, 9.288], [2.338, 2.895, 5.888], [2.6, 4.607, 14.441], [3.609, 6.604, 9.812], [6.988, 6.018, 10.107], [3.351, 7.867, 7.484], [0.69, 3.065, 5.756], [9.98, 10.101, 7.259], [4.397, 5.188, 5.999], [4.933, 10.154, 9.695], [5.802, 9.046, 8.927], [4.955, 5.955, 11.858], [5.934, 4.643, 5.796], [2.359, 10.478, 5.733], [3.961, 5.355, 7.567], [3.424, 9.337, 5.311], [2.252, 0.192, 7.365], [2.692, 1.472, 5.138], [4.458, 0.77, 8.573], [8.807, 7.499, 6.457], [10.143, 7.243, 7.321], [4.354, 6.725, 5.384], [0.131, 8.111, 9.715], [0.563, 5.799, 13.37], [7.709, 3.563, 10.197], [9.003, 0.622, 8.041], [7.481, 0.161, 7.611], [1.035, 10.219, 11.211], [3.243, 4.261, 23.407], [4.393, 2.51, 23.832], [7.399, 7.715, 19.652], [7.501, 3.364, 16.562], [9.315, 0.672, 15.588], [7.435, 4.381, 19.78], [9.643, 2.52, 23.836], [5.46, 2.468, 16.908], [8.634, 5.996, 19.368], [0.634, 2.466, 20.073], [1.951, 2.518, 23.783], [3.67, 4.57, 18.88], [4.713, 4.262, 22.018], [6.313, 4.434, 18.09], [5.959, 9.24, 20.042], [4.712, 7.763, 22.016], [9.639, 9.519, 23.831], [5.335, 0.961, 15.656], [7.197, 9.518, 23.781], [7.239, 7.767, 21.824], [4.714, 0.765, 22.013], [2.295, 9.682, 17.936], [1.948, 9.515, 23.778], [0.786, 9.69, 20.084], [5.742, 9.822, 16.8], [1.992, 0.77, 21.824], [7.348, 1.559, 15.557], [1.99, 7.769, 21.819], [9.532, 2.612, 16.266], [4.39, 9.514, 23.828], [4.388, 6.012, 23.831], [9.688, 0.909, 13.617], [4.912, 5.989, 18.143], [0.578, 9.52, 22.306], [2.409, 0.651, 19.693], [7.241, 4.266, 21.826], [9.639, 6.016, 23.832], [4.385, 5.29, 16.399], [7.196, 6.02, 23.782], [8.449, 3.379, 12.65], [5.832, 2.514, 22.306], [4.756, 2.723, 18.802], [0.581, 2.52, 22.308], [4.479, 2.625, 14.22], [6.064, 6.025, 20.122], [7.243, 0.769, 21.825], [3.392, 9.432, 20.203], [7.2, 2.517, 23.783], [1.912, 4.157, 19.747], [3.241, 7.763, 23.404], [8.491, 7.767, 23.409], [10.016, 6.015, 17.673], [5.827, 6.014, 22.307], [8.494, 4.266, 23.41], [1.947, 6.019, 23.774], [3.246, 0.764, 23.407], [1.27, 6.037, 20.169], [-0.234, 2.38, 18.154], [5.829, 9.515, 22.306], [9.962, 7.769, 22.019], [3.178, 2.49, 20.056], [6.747, 4.35, 14.988], [5.411, 0.421, 13.551], [3.63, 7.478, 18.652], [8.495, 0.769, 23.41], [1.971, 7.945, 19.658], [9.964, 0.772, 22.02], [1.992, 4.264, 21.822], [0.576, 6.018, 22.303], [0.545, 4.341, 18.171], [6.626, 7.169, 15.356], [9.962, 4.268, 22.017], [6.071, 7.68, 18.041], [9.2, 7.121, 14.468], [4.684, 9.301, 18.788], [8.456, 3.132, 18.586], [8.488, 8.19, 17.748], [8.57, 5.277, 16.431], [3.973, 7.244, 14.615], [2.82, 7.646, 12.042], [7.786, 5.984, 14.699], [7.23, 9.877, 12.258], [2.982, 8.67, 13.786], [9.81, 9.341, 18.755], [8.114, 9.562, 15.38], [0.734, 0.072, 15.834], [3.353, 0.378, 15.789], [7.108, 8.562, 16.478], [9.53, 0.45, 17.846], [10.007, 2.123, 12.136], [4.349, 0.692, 18.708], [4.595, 4.991, 14.49], [3.307, 1.211, 12.105], [8.71, 9.187, 20.078], [0.621, 6.359, 16.058], [0.355, 7.759, 18.419]]}, "run_times": ["melt and quench of 2 cells with the learned potential PET-MAD, 64 runs (168 atoms): 2,137 to 4,847 s each on 4 vCPUs (AMD EPYC, Intel Xeon).", "r²SCAN relaxation, 127 runs (168 atoms): 443 to 2,405 s each on 16 vCPUs (AMD EPYC, Intel Xeon).", "HSE06 single point, 4 runs (168 atoms): 873 to 1,854 s each on 16 vCPUs (AMD EPYC, Intel Xeon)."]}